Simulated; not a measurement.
{"step": "TiI4* → TiI3* + I*", "covered_by": "Cl*, 14 in the cell, or 10.3 a nm²", "face": "C54-TiSi₂(111)", "about": "Part of a network of reactions for the thermal atomic layer deposition of TiSi2 on itself. The slab was cut from the crystal at rev-vdW-DF2's lattice (a = 4.805, b = 8.267, c = 8.541 Å), and is 6.9 Å thick, with its lowest 42% of atoms held and Si outermost. In rev-vdW-DF2 it had the lowest surface energy of 26 endings of 9 low-index faces that aren't polar, each in its smallest cell, at chemical potentials midway between those of the film's equilibria with its two neighbouring solids. In rev-vdW-DF2's tests of this slab with Cl, CO and an adatom, a finer k-mesh than the energies' moved an energy of adsorption by up to 0.01 eV (1.1%), a wider cell (where the site was the same) by 0.006 eV (0.5%), and more held layers by 0.04 eV (3.5%), where the percentages are of those energies' mean size. The film is taken to be this form of the crystal, though it may grow in another, or be amorphous.", "method": "Plane-wave PAW DFT in our DFT code. rev-vdW-DF2 made the structures and vibrations, from starts that learned potentials proposed, and r²SCAN+rVV10, optB88-vdW and RPBE are single points on those structures. optB88-vdW is close kin to rev-vdW-DF2, so their agreement shows little. RPBE has no dispersion, so it binds large fragments too weakly, to the slab and to each other. A star marks what is adsorbed. Energies are electronic, with no zero-point energy unless they say so. PET-MAD ran with D3 dispersion. The slab is Ti24Si48, with its lowest 30 atoms held, in a cell of 1.36 nm² by 27.5 Å, with a dipole correction. Its k-mesh is 2×2 shifted for structures and 3×3 for energies, which are extrapolated from a Gaussian smearing of 0.2 eV. Each energy had a search for lower electronic states. rev-vdW-DF2's also tested for a magnet, and the other methods have spin only where it found one. In a bond or a structure the slab's atoms are marked (s) and the layer's (l), and z is from the slab's highest atom under the layer alone. Atoms count as bonded within 1.22 times the sum of their covalent radii plus 0.1 Å, and hollows of different stacking aren't told apart. Wavenumbers are with the slab held still, so by the reduced mass the stretch of a bond to one of its atoms is too low, by up to about half where that atom is much the lighter. The layer is held still too, so the stretch of a heavy atom's bond to one of its light atoms can be several times too low. The layer's copies are spectators, and whatever the equation names is added to them. Every structure has that same count, which stay whole on the slab but are arranged anew, and its energy is taken against the layer alone, as its own search arranged it, which needn't be the lowest way. What is added can squeeze the spectators into the rest of a small cell, which can cost more than on a wide face at this coverage. Only a metal atom that is added, bare or in a complex, may bond to spectators, and not if one of its ligands is their like. Any other bond to one counts as another species, and so as another step. Whether such a layer would form, or last at a process's temperature, isn't tested here. Each reactant and product is at its lowest found, in a cell of its own with the whole layer. But TiI4* was sought by landing the free molecule, so a lower form may lie behind a barrier. A path may pass through such a form, and the values still count from the given one.", "the_layer_alone_in_rev-vdW-DF2": {"copies_by_their_bonds": {"Cl to 1 Si and 1 Ti": 6, "Cl to 1 Si": 6, "Cl to 1 Si and 2 Ti": 2}, "it_rebuilds_the_face": "It moves atoms of the slab by up to about 1.6 Å."}, "search": "The learned potential PET-MAD began 18 scans and 40 guesses with the bonds half made, tried tops in 64 further arrangements of the spectators, and refined the lowest. DFT tried 3 of its lowest paths, and a lower one may exist. Moves between sites, of the spectators too, are taken to be faster than the step.", "known_errors": ["Against 15 barriers of small molecules on Ru, Rh, Ir and NiAl, derived from measurements (three are those of functionals that match molecular beams, one of them RPBE), the mean absolute error was 0.41 eV (46% of the mean size) in rev-vdW-DF2, 0.50 (55%) in r²SCAN+rVV10, 0.35 (39%) in optB88-vdW and 0.16 (18%) in RPBE. On average rev-vdW-DF2 put the 7 from the gas 0.56 eV (77%) too low, the 5 splittings on the surface 0.29 eV (31%) too low and the 3 recombinations 0.28 eV (22%) too high. In rev-vdW-DF2, 29 differences between them of over 0.2 eV (0.87 on average) were 58% off, and 86% had the right sign. So rev-vdW-DF2 missed our pass mark (0.2 eV and 25%, with differences under 50% off and 85% right in sign). RPBE met it. Trends between faces are barely tested. No measured case had a halogen, a precursor or a large ligand, or was on Mo or a silicide.", "In all 26 whole reactions that were checked against tabulated enthalpies (of metal halides, carbonyls and RuO₄), all four methods put the way from the gaseous precursor to the film too far uphill, by a mean 1.6 to 1.9 eV a molecule (47% to 57% of the mean size). Their spread doesn't show this error, and how it's shared among the steps is unknown.", "That check is of clean faces. Among spectators only two values were checked, water's binding among O on Ru and CO's barrier to burning among O on Rh (with 0.44 of a layer, against the measured 0.5), and the mean absolute error was 0.18 eV (20% of the mean size) in rev-vdW-DF2, 0.33 (37%) in r²SCAN+rVV10, 0.18 (21%) in optB88-vdW and 0.27 (30%) in RPBE. These are too few for a pass.", "A lower arrangement may exist. A fragment that is no step's reactant has seldom had such a start.", "Of 161 random states and tops on covered faces, a search twice as long from another seed found one lower by over 0.1 eV for 29 (18%), by 1.12 eV at most, and only a higher one for 25. It found one for 1 of the 2 that had none.", "In 14 random cases with no spin in the narrower cells, VASP's r²SCAN+rVV10 gave the saddles' heights over their two ends within 0.008 eV of this program's on average (1.0% of their mean size), and 0.04 eV at worst."], "outcome": "The top is a saddle that was converged on DFT's forces, with a negative curvature along its mode. DFT relaxations from its two sides gave the structures before and after it. Those could stop at 0.05 eV/Å, so either may be a shelf and no true minimum.", "top_above_the_reactants_eV": {"covered": {"r²SCAN+rVV10": 1.48, "optB88-vdW": 1.37, "RPBE": 1.81}, "clean": {"rev-vdW-DF2": 0.03, "r²SCAN+rVV10": 0.07, "optB88-vdW": 0.02, "RPBE": 0.08}}, "top_above_the_free_molecule_eV": {"covered": {"r²SCAN+rVV10": 0.88, "optB88-vdW": 0.58, "RPBE": 2.12, "signs": "agree"}, "clean": {"rev-vdW-DF2": -1.47, "r²SCAN+rVV10": -1.37, "optB88-vdW": -1.42, "RPBE": 0.22}}, "rise_of_the_top_from_the_clean_face_eV": {"r²SCAN+rVV10": 2.25, "optB88-vdW": 2.0, "RPBE": 1.89, "signs": "agree"}, "rates": {"about": "By transition-state theory, at kT/h over the highest in free energy of the top and the two sides, with no tunnelling, diffusion or count of equivalent paths. Where two fragments meet, a constant is per site, and is to be multiplied by both coverages. The adsorbate's atoms vibrate harmonically on a rigid slab, with imaginary modes and those under 50 cm⁻¹ raised to that, which understates the entropy of what is loosely bound. They leave out the layer's own vibrations and the entropy of its arrangements. The products apart have no energy here, so no rise to them is counted.", "°C": [200, 300, 400], "forward": {"rev-vdW-DF2_zero_point_change_to_the_top_eV": -0.01, "rev-vdW-DF2_prefactor_over_the_top_at_300_°C_per_s": "1.1e+12", "log10_rate_constant_per_s": {"rev-vdW-DF2": [-2.9, -0.3, 1.5], "r²SCAN+rVV10": [-3.7, -0.9, 1.0], "optB88-vdW": [-2.5, 0.1, 1.9], "RPBE": [-7.1, -3.7, -1.4], "range": [4.6, 3.8, 3.3], "range_without_RPBE": [1.2, 1.0, 0.9]}}, "from_the_gas": {"about": "Of an ideal gas that is trapped at every collision, and then either leaves or takes this step, on 15 sites a nm². It assumes a free way to where the path begins, which may be a ready hole in the layer, so the real chance may be orders of magnitude lower.", "collisions_per_site_and_s_at_10_Pa": [3400.0, 3100.0, 2900.0], "log10_chance_per_collision_if_the_way_in_is_free": {"rev-vdW-DF2": [-14.7, -13.0, -11.7], "r²SCAN+rVV10": [-15.2, -13.4, -12.1], "optB88-vdW": [-12.1, -10.8, -9.8], "RPBE": [-28.4, -24.3, -21.3], "range_without_RPBE": [3.1, 2.6]}}}, "in_rev-vdW-DF2": {"apart": {"TiI4*": "it lies clear of the slab", "I*": "I to 1 Si"}, "along_the_path": {"before": {"eV_against_the_top_on_the_structures_mesh": -1.18, "parting_Ti1–I4_Å": 2.56, "bonded": "it lies clear of the slab"}, "top": {"eV_against_the_top_on_the_structures_mesh": 0.0, "parting_Ti1–I4_Å": 3.0, "bonded": "I to 1 Si; Ti to a spectator's Cl"}, "after": {"eV_against_the_top_on_the_structures_mesh": -0.68, "parting_Ti1–I4_Å": 5.19, "bonded": "I to 1 Si; Ti to a spectator's Cl"}}, "at_the_top": {"bonds_to_the_slab_Å": {"I4–Si(s)": [2.98]}, "own_bonds_Å": {"Ti1–I2": 2.61, "Ti1–I3": 2.54, "Ti1–I4": 3.0, "Ti1–I5": 2.59}, "bader_charge_e": 0.22, "bader_charges_e": {"Ti1": 1.58, "I2": -0.35, "I3": -0.31, "I4": -0.36, "I5": -0.35}, "work_function_eV": {"the_layer_alone": 5.37, "with_it": 5.32}, "wavenumbers_cm-1": "22i 6 16 21 45 53 59 64 72 78 96 101 233 249 300", "to_the_nearest_spectators_Å": ["Ti1–Cl(l) 2.61", "I4–Cl(l) 3.27", "I4–Cl(l) 3.46"], "structure_Å": "Ti1 0.00 0.00 3.77; I2 1.38 -1.78 5.09; I3 -2.33 -1.02 3.90; I4 -0.87 2.45 2.27; I5 0.20 1.78 5.64; Si(s) -1.65 3.02 -0.55; Cl(l) 1.34 -1.11 1.83; Cl(l) 0.73 1.08 -0.24; Cl(l) -2.24 -0.13 0.40"}}, "notes": ["TiI4* is bound differently on the clean face (Ti to 2 Si; I to 1 Si and 1 Ti (×2); I to 1 Si), so the two faces' values are of unlike states.", "On the clean face, the saddle's mode hardly changes the reacting Ti–I distance, so it's mainly another motion, such as a turn, a slide or an approach to the slab.", "The two faces' tops are bound in unlike ways, so their difference includes a change of path.", "In RPBE the reactant lies above the free molecule at this structure, so barriers and rates from that state mean little there."], "doubts": ["Some of these results are doubtful; see the notes after them."], "notes_on_the_results": {"doubts": ["TiI4*, with the layer, moves an atom of the slab by about 1.92 Å, so it doesn't simply lie on the face as that was cut.", "On PET-MAD 9 of 56 starts of TiI4* broke up, so it may split where it reaches the slab, as most of those starts put it in a ready hole in the layer. Its state is only the lowest that stayed whole.", "In rev-vdW-DF2 2 of 5 starts of TiI4* on the clean face didn't stay as they were. The lowest of those became TiI3* + I*, 0.71 eV below the given state, which may be short-lived.", "I*, with the layer, moves an atom of the slab by about 2.19 Å, so it doesn't simply lie on the face as that was cut.", "In rev-vdW-DF2 2 of 5 starts of I* didn't stay as they were. The lowest of those moved an atom of the surface by 2.3 Å, 0.04 eV above the given state.", "The top, with the layer, moves an atom of the slab by about 1.88 Å, so it doesn't simply lie on the face as that was cut."]}, "run_times": ["a search for a fragment's layers with the learned potential PET-MAD (96 atoms): 2,036 s on 16 vCPUs (AMD EPYC).", "anneals by molecular dynamics, and relaxations with a learned potential, and not DFT (86 atoms): 77 s on one shared H100.", "relaxations with a learned potential, and not DFT (86 atoms): 2 s on one shared H100.", "rev-vdW-DF2 relaxation of a slab in our DFT code, 5 runs (86 atoms): 74 to 187 s each on 16 vCPUs (AMD EPYC, Intel Xeon).", "rev-vdW-DF2 single point on a slab in our DFT code, with a search for lower electronic states, 6 runs (86 to 91 atoms): 29 to 517 s each on 16 vCPUs (AMD EPYC, Intel Xeon).", "a search for a fragment's poses with the learned potential PET-MAD (77 atoms): 637 s on 16 vCPUs (AMD EPYC).", "a search for a step's saddles with the learned potential PET-MAD, 2 runs (77 to 91 atoms): 892 to 2,291 s each on 16 vCPUs (AMD EPYC).", "a search for a fragment's poses among spectators with the learned potential PET-MAD (91 atoms): 440 s on 16 vCPUs (AMD EPYC).", "rev-vdW-DF2 search for a saddle and its ends in our DFT code, with the learned potential PET-MAD choosing the steps (91 atoms): 3,533 s on 16 vCPUs (Intel Xeon).", "r²SCAN+rVV10 single point on a slab in our DFT code, with a search for lower electronic states, 3 runs (86 to 91 atoms): 132 to 178 s each on 16 vCPUs (AMD EPYC).", "optB88-vdW single point on a slab in our DFT code, with a search for lower electronic states, 3 runs (86 to 91 atoms): 46 to 129 s each on 16 vCPUs (AMD EPYC, Intel Xeon).", "RPBE single point on a slab in our DFT code, with a search for lower electronic states, 3 runs (86 to 91 atoms): 36 to 74 s each on 16 vCPUs (AMD EPYC, Intel Xeon).", "rev-vdW-DF2 force constants of an adsorbate by finite differences in our DFT code (91 atoms): 713 s on 16 vCPUs (AMD EPYC)."]}